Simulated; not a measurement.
{"formula": "NaMgCl3", "space_group": "R-3", "property": "electronic permittivity and Born charges", "method": {"name": "HSE06 perturbation theory, with the ions held, on the structure from r²SCAN", "program": "dft", "known_error": "In our tests of HSE06 on 19 crystals without moments, the electronic permittivity was typically 2% from the measured one, and at worst 35% too low."}, "notes": ["The indices and the reflectance, at normal incidence, hold well below the gap and above the vibrations, and the polarisability is by Clausius and Mossotti's relation. A single permittivity is a mean over directions, and the single index and the reflectance follow from the mean electronic permittivity. The principal indices are listed lowest first, and the birefringence is their spread.", "Tensors have x along a and y in the plane of a and b, and a Born tensor is that of the atom at its site's listed position, with a row for each direction of the field.", "The structure's stability wasn't tested in HSE06.", "The remaining notes are on the crystal's structure and ground state.", "The gap of a halide in r²SCAN is typically 25 to 35% too narrow, by our tests."], "caution": "The crystal's structure or ground state is in some doubt; see the notes after the results.", "structure": {"cell": {"a": 6.514, "c": 18.583}, "sites": [["Na", "6c", 0, 0, 0.147], ["Mg", "6c", 0, 0, 0.3393], ["Cl", "18f", 0.0096, 0.3715, 0.9233]], "relaxed_in": "r²SCAN", "starting_structure": "a calculated one from the Materials Cloud three-dimensional crystals database, as copied in the data set Massive Atomic Diversity"}, "values": {"electronic_permittivity": 2.57, "refractive_index": 1.6, "principal_refractive_indices": [1.593, 1.608, 1.608], "birefringence": 0.016, "reflectance_below_the_gap": 0.054, "electronic_polarisability_Å3_per_formula_unit": 9.34, "electronic_permittivity_tensor": [[2.59, 0, 0], [0, 2.59, 0], [0, 0, 2.54]], "born_charges_e": [{"site": "Na", "mean": 1.16, "tensor": [[1.11, 0.02, 0], [-0.02, 1.11, 0], [0, 0, 1.25]]}, {"site": "Mg", "mean": 2.11, "tensor": [[2.22, -0.02, 0], [0.02, 2.22, 0], [0, 0, 1.89]]}, {"site": "Cl", "mean": -1.09, "tensor": [[-1.19, -0.17, 0.18], [-0.17, -1.02, -0.14], [0.19, -0.16, -1.05]]}]}, "measured": ["Measured on NaMgCl3 (phase not stated): refractive index 1.586 (at 589 nm, least principal value).", "Measured on NaMgCl3 (phase not stated): refractive index 1.604 (at 589 nm, middle principal value)."], "ground_state": {"method": "r²SCAN", "program": "dft", "energy_above_hull_meV_per_atom": 6, "magnetic_order": "none"}, "notes_on_the_results": {"notes": ["The remaining notes are on the crystal's structure and ground state.", "Only estimates put some other structures of this formula higher, so one may still be lower. They rest partly on a stored DFT result in the DFT code's r²SCAN+rVV10, shifted by a fit to the scale of the DFT code's r²SCAN, and partly on structures that a learned potential relaxed, and DFT didn't."]}, "run_times": {"this_property": ["HSE06 single point (10 atoms, 16 k-points): 6 s on 16 vCPUs (AMD EPYC).", "HSE06 DFPT permittivity and Born charges with their ground state (10 atoms, 16 k-points, further k-points of its own for the field's response): 38 s on 16 vCPUs (AMD EPYC).", "Together these used 12 vCPU-minutes."]}}